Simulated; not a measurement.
{"material": "amorphous Si₃N₄", "defect": "P in place of N", "method": "These results are calculated by density functional theory, in the hybrid HSE06 unless a key names another functional. The film is modelled by 6 periodic cells, with no surface, which were chosen from 32 for a low energy, a wide gap and few dangling bonds. First learned NEP potentials quenched them from the melt at about 20 K/ps and a chosen density, with springs against gas molecules, and the learned PET-MAD-S 1.6 annealed those. r²SCAN then aged each by keeping whichever of over 100 local disturbances lowered it, and r²SCAN+rVV10 relaxed it to zero stress. Plain r²SCAN then relaxed its atoms once more. Each site is a random N atom of a cell. The film only relaxes about the defect, and isn't melted or annealed with it, so an impurity that was there during growth may be bonded otherwise. Our plane-wave PAW DFT code relaxed each charge at fixed volume and spin, first in r²SCAN (500 eV) from distorted starts and from the neighbouring charges' structures, and then in HSE06 (450 eV) from the best of those, at Γ. Spin–orbit coupling and zero-point motion are left out. Charged cells have Kumagai and Oba's correction, and vertical levels that of Gake et al., both in our own code, with the film's dielectric constants from perturbation theory in r²SCAN, at Γ in one to three of its cells.", "known_error": "In our tests, mostly on vacancies, H and main-group guests in oxides and nitrides, a site's thermodynamic level in HSE06 moved by 0.05 eV in VASP at the same structures (root mean square), by 0.2 in a cell four times as large, and by 0.2 with 60% more starts, which moved a mean of six sites by 0.1. Most hardly moved, and a few by 1 eV or more. Those starts moved HSE06's vertical levels by 0.4 eV, and formation energies in both HSE06 and r²SCAN by 0.2, apart from two sites in Si₃N₄. Where we compared them, HSE06's gaps of such cells lay from about 1.5 eV under measured ones (SiO₂ and AlN) to about 1 over (Nb₂O₅), so whether a level near an edge is in a real film's gap isn't settled.", "check_against_measurements": "We found no measured level of an identified defect in an amorphous nitride. In HSE06, eleven vertical levels in amorphous oxides were 0.9 eV from measured absorption, photoemission and detrapping energies (root mean square), which misses our bar of 0.6, though an absorption also has the attraction that these leave out. The error in a change was 1.2 eV, against 2.1 for predicting none. HSE06's thermodynamic levels in two silicate glasses failed against redox potentials in melts: under 80% of pairs were in order, and changes were worse than predicting none. A melt compensates each charge and these cells don't, and the errors follow the defect's charge, by about 1 eV for each unit.", "warnings": ["Some of these results are doubtful; see the notes after them."], "definitions": "A level is the Fermi level at which two relaxed charges are equal in energy, whatever barrier lies between them. A vertical level keeps the atoms of its first charge, and has no attraction between electron and hole. Each method's edges are its own highest filled and lowest empty levels of the same cell with nothing added. They can be tail states, and they and the film's own traps can lie on the miscoordinated atoms that a fast quench leaves. U is the level at which a charge gains an electron less that at which it loses one. It is given only at sites where every carrier is on or beside the defect, so its mean needn't be the difference of the mean levels. A carrier counts as spread if under about half of it lies in a sphere of 15 atoms' volume. So small a cell can't hold a shallow, hydrogen-like state. A state with no unpaired electron is spin-restricted. Each method has its own state of each charge, which is the lowest that it found, except that one with a spread carrier has to be 0.7 eV lower to count, and one with a carrier trapped elsewhere 0.5 eV. Charges that weren't tried can be lower, as the film itself can trap further carriers. A bond is any contact within 0.45 Å of the covalent radii's sum that no third atom bridges at over 80°. Formation energies have the Fermi level at the method's own valence edge, and exchange atoms with black P and N₂ molecules. They leave out what the glass itself gained, where undoing the defect shows a gain. An atom's spin or share is that in its Voronoi cell.", "charges_tried": ["+1", "0", "−1"], "site": "3 of 6", "place_angstrom": [3.6, 1.41, 2.37], "bonds_of_the_N_that_was_there_in_r2scan": "Si at 1.71, Si at 1.74, Si at 1.75 Å", "the_host_cells_atoms_by_number_of_bonds_in_r2scan": {"N": {"2": 2, "3": 58, "4": 4}, "Si": {"4": 46, "5": 2}}, "structure_before_relaxing_made_from_the_r2scan_host": {"lattice_angstrom": [[10.363, -0.041, -0.136], [-0.044, 10.863, -0.003], [-0.137, -0.004, 10.615]], "positions_angstrom": {"N1": [3.04, 2.51, 8.43], "N2": [-0.09, 9.05, 1.24], "N3": [1.96, 9.87, 6.26], "N4": [-0.07, 11.38, 4.75], "N5": [0.28, 3.41, 8.57], "N6": [6.81, 1.57, 6.49], "N7": [0.49, 6.35, 8.91], "N8": [5.92, 7.85, 3.99], "N9": [4.31, 0.57, 6.84], "N10": [3.05, 3.86, 4.14], "N11": [4.93, 1.54, 4.39], "N12": [10.06, 4.34, 0.41], "N13": [9.51, 6.53, 1.94], "N14": [2.11, 1.58, 4.83], "N15": [7.26, 5.48, 0.38], "N16": [8.99, 7.84, 4.51], "N17": [4.69, 0.67, 9.92], "N18": [4.78, 9.0, 10.05], "N19": [0.64, 0.8, 7.42], "N20": [9.69, 5.72, 6.24], "N21": [2.15, 7.24, 5.91], "N22": [6.83, 2.34, 9.8], "N23": [4.6, 6.34, 0.4], "N24": [0.63, 3.12, 2.92], "N25": [9.13, 1.8, 0.97], "N26": [2.05, 4.66, 6.71], "N27": [8.69, 7.51, 9.84], "N28": [7.23, 5.23, 6.66], "N29": [8.1, 3.93, 2.38], "N30": [4.66, 8.51, 6.81], "N31": [4.69, 3.41, 6.43], "N32": [3.4, 6.92, 8.5], "N33": [0.88, 5.75, 4.14], "N34": [4.54, 5.79, 5.53], "N35": [4.69, 3.61, 0.44], "N36": [1.81, 2.39, 0.62], "N37": [10.05, 8.76, 7.19], "N38": [7.55, 8.2, 1.79], "N39": [2.55, 10.18, 0.77], "N40": [6.65, 3.65, 4.76], "N41": [8.69, -0.62, 2.88], "N42": [6.31, 1.79, 1.8], "N43": [8.1, 1.71, 3.92], "N44": [7.56, 7.81, 6.54], "N45": [8.73, 0.95, 8.56], "N46": [0.87, 8.62, 3.64], "N47": [9.04, 2.95, 6.47], "N48": [3.75, 7.38, 2.89], "N49": [0.96, 0.48, 2.42], "N50": [7.62, 5.99, 4.08], "N51": [3.59, 9.48, 4.52], "N52": [2.67, 10.45, 8.66], "N53": [5.63, 10.14, 2.57], "N54": [8.56, 5.0, 8.76], "N55": [6.17, 7.05, 8.76], "N56": [2.23, 7.42, 0.35], "N57": [7.39, 10.55, 0.2], "N58": [5.56, 5.2, 2.7], "N59": [2.22, 4.71, 9.71], "N60": [8.18, 10.38, 5.86], "N61": [0.71, 9.08, 9.41], "N62": [2.53, 4.99, 1.76], "N63": [6.62, 9.94, 8.14], "Si64": [9.86, 1.98, 7.73], "Si65": [3.51, 10.14, 10.1], "Si66": [7.54, 6.21, 9.46], "Si67": [3.42, 2.16, 3.93], "Si68": [7.61, 0.29, 7.33], "Si69": [-0.07, 7.1, 3.56], "Si70": [3.61, 1.02, 8.36], "Si71": [1.25, 0.56, 5.87], "Si72": [4.93, 6.43, 3.76], "Si73": [6.28, 8.32, 7.52], "Si74": [5.98, 10.22, 9.72], "Si75": [1.0, 5.84, 5.91], "Si76": [5.22, 0.94, 2.8], "Si77": [3.81, 9.92, 6.21], "Si78": [7.52, 7.58, 3.44], "Si79": [2.05, 8.69, 4.9], "Si80": [8.7, 0.21, 4.36], "Si81": [7.75, 2.52, 5.39], "Si82": [1.98, 3.71, 8.28], "Si83": [2.07, 6.41, 9.5], "Si84": [8.74, 4.54, 7.14], "Si85": [10.15, 4.77, 9.37], "Si86": [2.92, 3.82, 0.46], "Si87": [9.01, 7.86, 0.9], "Si88": [2.27, 0.89, 1.43], "Si89": [0.0, 9.91, 2.71], "Si90": [6.99, 4.6, 3.44], "Si91": [5.61, 5.08, 0.93], "Si92": [0.8, 1.6, 3.7], "Si93": [5.21, 1.77, 6.05], "Si94": [1.71, 4.5, 3.22], "Si95": [7.26, 9.9, 1.81], "Si96": [1.07, 9.98, 7.97], "Si97": [3.63, 7.11, 6.8], "Si98": [0.2, 2.86, 1.2], "Si99": [5.88, 4.57, 6.0], "Si100": [3.42, 4.32, 5.73], "Si101": [7.94, 2.22, 2.23], "Si102": [5.66, 2.2, 0.15], "Si103": [3.22, 6.58, 1.46], "Si104": [8.75, 5.05, 1.27], "Si105": [8.83, 8.81, 6.04], "Si106": [4.71, 7.31, 9.63], "Si107": [1.38, 8.93, 0.37], "Si108": [10.0, 7.84, 8.69], "Si109": [8.15, 6.4, 5.68], "Si110": [8.03, 1.26, 10.16], "Si111": [4.7, 8.87, 3.36], "P112": [3.6, 1.41, 2.37]}}, "gap_in_hse06_ev": 4.19, "gap_in_r2scan_ev": 3.3, "levels": [{"charges": "+1/0", "above_valence_edge_in_hse06_ev": 0.44, "below_conduction_edge_in_hse06_ev": 3.75, "above_valence_edge_in_r2scan_ev": -0.08}, {"charges": "0/−1", "above_valence_edge_in_hse06_ev": 2.99, "below_conduction_edge_in_hse06_ev": 1.19, "above_valence_edge_in_r2scan_ev": 2.31, "notes_on_hse06": ["Here a carrier lies mainly on the film's atoms beyond the defect's first neighbours at charge −1, in a trap that the film has anyway or that the defect made."]}], "vertical_levels": [{"from_charge": "+1", "to_charge": "0", "above_valence_edge_in_hse06_ev": 1.39, "below_conduction_edge_in_hse06_ev": 2.8}], "states_in_hse06": [{"charge": "+1", "unpaired_electrons": 1, "carriers": "on or beside the defect", "lowest_of_the_charges_tried_at_fermi_levels": "below 0.44 eV", "formation_energy_in_r2scan_ev": 4.82, "correction_included_in_hse06_ev": 0.31, "bonds_of_the_added_P": "Si at 2.11, Si at 2.15, Si at 2.15 Å", "atoms_with_most_spin": [{"atom": "P112", "spin": 0.44}, {"atom": "N35", "spin": 0.34, "from_the_added_atom_angstrom": 2.6, "bonds": "Si at 1.78, Si at 1.83, Si at 1.88 Å"}], "unpaired_electrons_tried_in_either_method": [1], "starts": {"HSE06": 1, "r²SCAN": 12}, "largest_force_ev_per_angstrom": 0.035, "relaxed_positions_of_atoms_that_moved_over_0.15_angstrom": {"N36": [1.65, 2.42, 0.46], "Si67": [3.43, 2.32, 4.07], "Si76": [5.48, 0.95, 2.92], "Si88": [2.0, 0.84, 1.15], "P112": [3.7, 1.75, 2.01]}}, {"charge": "0", "unpaired_electrons": 0, "lowest_of_the_charges_tried_at_fermi_levels": "above 0.44 eV and below 2.99 eV", "formation_energy_in_r2scan_ev": 4.74, "bonds_of_the_added_P": "Si at 2.09, Si at 2.13, Si at 2.14, Si at 2.53 Å", "unpaired_electrons_tried_in_either_method": [0], "starts": {"HSE06": 1, "r²SCAN": 8}, "largest_force_ev_per_angstrom": 0.043, "relaxed_positions_of_atoms_that_moved_over_0.15_angstrom": {"N35": [4.79, 3.72, 0.27], "N36": [1.6, 2.37, 0.42], "Si67": [3.41, 2.28, 4.04], "Si76": [5.39, 0.96, 2.86], "Si88": [1.98, 0.82, 1.17], "P112": [3.64, 1.82, 1.97]}}, {"charge": "−1", "unpaired_electrons": 1, "carriers": "some trapped elsewhere in the film", "lowest_of_the_charges_tried_at_fermi_levels": "above 2.99 eV", "formation_energy_in_r2scan_ev": 7.05, "correction_included_in_hse06_ev": 0.12, "bonds_of_the_added_P": "Si at 2.09, Si at 2.14, Si at 2.14, Si at 2.53 Å", "atoms_with_most_spin": [{"atom": "Si97", "spin": 0.51, "from_the_added_atom_angstrom": 7.3, "bonds": "N at 1.72, N at 1.78, N at 1.79 Å"}, {"atom": "N34", "spin": 0.12, "from_the_added_atom_angstrom": 5.1, "bonds": "Si at 1.73, Si at 1.74, Si at 1.79 Å"}], "other_minima": [{"uncorrected_energy_over_this_in_hse06_ev": 0.8, "unpaired_electrons": 1, "carriers": "on or beside the defect"}, {"uncorrected_energy_over_this_in_hse06_ev": 1.18, "unpaired_electrons": 1}], "unpaired_electrons_tried_in_either_method": [1], "starts": {"HSE06": 4, "r²SCAN": 13}, "largest_force_ev_per_angstrom": 0.036, "relaxed_positions_of_atoms_that_moved_over_0.15_angstrom": {"N10": [2.95, 3.92, 4.29], "N32": [3.23, 7.2, 8.74], "N34": [4.74, 5.66, 5.24], "N35": [4.8, 3.72, 0.25], "N36": [1.6, 2.37, 0.41], "N56": [2.09, 7.34, 0.52], "Si67": [3.4, 2.29, 4.07], "Si76": [5.38, 0.97, 2.86], "Si88": [1.99, 0.83, 1.18], "Si97": [3.53, 7.12, 7.04], "Si100": [3.5, 4.49, 5.79], "P112": [3.63, 1.85, 1.99]}}], "notes_on_the_results": {"warnings": ["In Si₃N₄, in both HSE06 and r²SCAN, a longer search lowered a few sites of defects in place of N by 2 eV or more, as the network rebonded about them, so these formation energies are the least settled."]}}